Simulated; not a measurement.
{"formula": "YCuF5", "space_group": "C2/c", "property": "altermagnetism and spin splitting", "method": {"name": "r²SCAN+U (U = 3 eV on Cu)", "program": "dft", "known_error": "Its classing of a given order agreed with a second analysis for all 137 antiferromagnets in our tests, and r²SCAN overstated the largest splitting by 40% in the one metal that we set against photoemission (Yang et al., arXiv:2405.12575)."}, "notes": ["These values belong to the calculated collinear order, which may well not be the real one, and another order would have others.", "The remaining notes are on the crystal's structure and ground state.", "In our tests on five chlorides and bromides, the gap in r²SCAN with a U was up to 1.5 eV too narrow. We have tested no fluoride, whose gap may be several eV too narrow.", "r²SCAN+U can choose the wrong magnetic order, or give one to a crystal that really has none."], "caution": "Some of these results are doubtful; see the notes after them.", "structure": {"cell": {"a": 8.737, "b": 6.935, "c": 7.274, "beta": 113.56}, "sites": [["Y", "4e", 0, 0.4416, 0.25], ["Cu", "4a", 0, 0, 0], ["F", "4e", 0, 0.1131, 0.25], ["F", "8f", 0.0147, 0.3224, 0.9639], ["F", "8f", 0.2314, 0.0358, 0.6237]], "relaxed_in": "r²SCAN+U (U = 3 eV on Cu)", "starting_structure": "a calculated one from the Alexandria database"}, "values": {"is_altermagnet": true, "largest_spin_moment_within_a_sphere_μB": 0.81, "wave_type": "d", "mean_splitting_in_the_top_1_eV_of_filled_states_eV": 0.008, "mean_splitting_in_the_bottom_1_eV_of_empty_states_eV": 0.003, "largest_splitting_in_those_filled_states_eV": 0.045, "is_clearly_below_other_sorts_of_order": false, "best_other_order_less_best_altermagnet_meV_per_magnetic_atom": 0.0}, "ground_state": {"method": "r²SCAN+U", "program": "dft", "energy_above_hull_meV_per_atom": 57, "magnetic_order": "antiferromagnetic"}, "notes_on_the_results": {"notes": ["In the calculated order, spins are opposed in all of the Cu–Cu pairs at 3.64 Å. The real crystal's pattern can be another.", "It is an altermagnet, of d-wave type. No translation or inversion takes one spin's atoms to the other's, but a twofold rotation does. So the two spins' bands are split, with a sign that changes across two surfaces through Γ. Of the orders that were searched, the best that isn't an altermagnet lies within 0.5 meV per Cu of it, which is too close to rank. That compares the best order of each sort on the structure and k-points of the search's rougher runs, and so leaves out what each gains by relaxing. The two oppose about the same shares of the near pairs of spins, so a list of orders by those shares may show them as one. An order that alternates from cell to cell is no altermagnet. For each of the 5 distinct ways to double the cell, the one that is most like this order was also run, with no atom moved from this order's own relaxed structure. The lowest of those, which alternates across the (100) planes, lies within 0.5 meV per Cu of it, which is too close to rank. The energy that is given for the best other order counts the lowest of the doubled cells too.", "The splittings leave out spin–orbit coupling, and are between each band and the same band of the other spin at its k-point. A mean splitting is over a mesh of 1,009 k-points that is skewed to keep off the planes where symmetry allows no splitting. The largest splitting found in the top 1 eV of the filled states is 0.045 eV, between −0.81 and −0.77 eV from the valence top, at a point near k = (0.5, 0.27, 0.24). Bands are paired in order of energy, which understates a splitting where they cross. Here k is in the reciprocal axes of the conventional cell."]}, "run_times": {"this_property": ["r²SCAN+U single point with band energies, 2 runs (14 atoms, 243 k-points, bands at 252 k-points, spin-polarised): 34 to 52 s each on 16 vCPUs (AMD EPYC).", "r²SCAN+U single point, 6 runs (spin-polarised): from 17 s (14 atoms, 128 k-points) to 41 s (28 atoms, 64 k-points) on 16 vCPUs (AMD EPYC), summing to 2.9 min.", "Together these used 70 vCPU-minutes."]}}